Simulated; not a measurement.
{"formula": "FeMoO4Cl", "space_group": "P4/nmm", "property": "infrared spectrum", "method": {"name": "r²SCAN+U (U = 2.5 eV on Fe and 2.7 eV on Mo), from the harmonic vibrations at Γ and the Born charges, with those charges from Berry phases, and with the electronic permittivity in HSE06", "program": "dft", "known_error": "In our tests of r²SCAN on 200 measured infrared and Raman lines of 41 crystals, half of the frequencies were within 1.6% and nine in ten within 7%, soft ones worst, but no intensity was compared with a measurement; none of those tests was on a magnet."}, "notes": ["In our tests HSE06's electronic permittivity was 5% below the measured one in MnO, and 7 to 25% below PBEsol+U's in four oxides.", "By symmetry, the optical modes are 4A1g + 3B1g + B2g + 6Eg, seen in Raman spectra alone; 4A2u + 5Eu, seen in infrared spectra alone; and A1u + A2g + B1u + 2B2u, seen in neither.", "Only a few kinds of bond are examined in naming a mode's motion, so it may also stretch others.", "The magnetic order has less symmetry than the atoms, and the modes are averaged over its domains, so any splitting that it causes is left out.", "The lines are at their harmonic, transverse frequencies. Stability away from Γ wasn't calculated. Intensities are areas, averaged over directions and for a mole of the formula as it's written. A relative one has the largest as 100, and is null where symmetry forbids the line. Brackets give the direction of the field that is absorbed. Only the main shares of the kinetic energy are given.", "The remaining notes are on the crystal's structure and ground state.", "In our tests on oxides, the gap in r²SCAN with a U missed measured ones by 0.5 eV on average, and was about as often too wide as too narrow.", "r²SCAN+U can choose the wrong magnetic order, or give one to a crystal that really has none."], "caution": "Some of these results are doubtful; see the notes after them.", "structure": {"origin_choice": 2, "cell": {"a": 6.712, "c": 5.276}, "sites": [["Fe", "2c", 0.25, 0.25, 0.2674], ["Mo", "2a", 0.75, 0.25, 0], ["O", "8i", 0.25, 0.5367, 0.1951], ["Cl", "2c", 0.25, 0.25, 0.6925]], "relaxed_in": "r²SCAN+U (U = 2.5 eV on Fe and 2.7 eV on Mo)", "starting_structure": "a measured one from the Crystallography Open Database"}, "values": {"infrared_active_lines": 9, "strongest_line_cm-1": 814, "its_intensity_km_per_mol": 5076, "total_intensity_km_per_mol": 7857, "highest_polar_longitudinal_frequency_cm-1": 993, "lines": [{"frequency_cm-1": 16, "symmetry": "A2g", "relative_intensity": null, "raman_active": false, "kinetic_energy": "O 100%"}, {"frequency_cm-1": 76, "symmetry": "B1g", "relative_intensity": null, "raman_active": true, "kinetic_energy": "Mo 56%, O 44%"}, {"frequency_cm-1": 82, "symmetry": "Eg", "relative_intensity": null, "raman_active": true, "kinetic_energy": "Cl 57%, O 34%"}, {"frequency_cm-1": 88, "symmetry": "Eg", "relative_intensity": null, "raman_active": true, "kinetic_energy": "Cl 35%, Fe 28%, O 28%"}, {"frequency_cm-1": 99, "symmetry": "Eu (⊥ c)", "relative_intensity": 1, "raman_active": false, "kinetic_energy": "Cl 86%"}, {"frequency_cm-1": 145, "symmetry": "Eg", "relative_intensity": null, "raman_active": true, "kinetic_energy": "Mo 47%, O 39%"}, {"frequency_cm-1": 146, "symmetry": "A1g", "relative_intensity": null, "raman_active": true, "kinetic_energy": "Fe 69%, Cl 31%"}, {"frequency_cm-1": 168, "symmetry": "Eu (⊥ c)", "relative_intensity": 5, "raman_active": false, "kinetic_energy": "O 72%, Fe 21%"}, {"frequency_cm-1": 183, "symmetry": "A2u (∥ c)", "relative_intensity": 2, "raman_active": false, "kinetic_energy": "Fe 51%, Mo 19%, O 17%"}, {"frequency_cm-1": 252, "symmetry": "B1u", "relative_intensity": null, "raman_active": false, "kinetic_energy": "O 100%"}, {"frequency_cm-1": 262, "symmetry": "A1u", "relative_intensity": null, "raman_active": false, "kinetic_energy": "O 100%"}, {"frequency_cm-1": 289, "symmetry": "Eu (⊥ c)", "relative_intensity": 14, "raman_active": false, "kinetic_energy": "O 82%"}, {"frequency_cm-1": 296, "symmetry": "Eg", "relative_intensity": null, "raman_active": true, "kinetic_energy": "O 70%, Mo 16%"}, {"frequency_cm-1": 304, "symmetry": "A1g", "relative_intensity": null, "raman_active": true, "kinetic_energy": "Cl 55%, Fe 29%, O 16%"}, {"frequency_cm-1": 305, "symmetry": "A2u (∥ c)", "relative_intensity": 9, "raman_active": false, "kinetic_energy": "Cl 67%, Fe 23%"}, {"frequency_cm-1": 319, "symmetry": "B2u", "relative_intensity": null, "raman_active": false, "kinetic_energy": "O 100%"}, {"frequency_cm-1": 320, "symmetry": "B1g", "relative_intensity": null, "raman_active": true, "kinetic_energy": "O 78%, Mo 22%"}, {"frequency_cm-1": 324, "symmetry": "Eu (⊥ c)", "relative_intensity": 11, "raman_active": false, "kinetic_energy": "Fe 40%, O 38%, Mo 22%"}, {"frequency_cm-1": 325, "symmetry": "Eg", "relative_intensity": null, "raman_active": true, "kinetic_energy": "O 49%, Fe 43%"}, {"frequency_cm-1": 365, "symmetry": "B2g", "relative_intensity": null, "raman_active": true, "kinetic_energy": "O 100%"}, {"frequency_cm-1": 366, "symmetry": "A1g", "relative_intensity": null, "raman_active": true, "kinetic_energy": "O 83%"}, {"frequency_cm-1": 411, "symmetry": "A2u (∥ c)", "relative_intensity": 0, "raman_active": false, "kinetic_energy": "O 67%, Mo 24%"}, {"frequency_cm-1": 761, "symmetry": "B1g", "relative_intensity": null, "raman_active": true, "kinetic_energy": "O 78%, Mo 22%", "motion": "stretches Mo–O"}, {"frequency_cm-1": 813, "symmetry": "Eg", "relative_intensity": null, "raman_active": true, "kinetic_energy": "O 80%, Mo 20%", "motion": "stretches Mo–O"}, {"frequency_cm-1": 814, "symmetry": "Eu (⊥ c)", "relative_intensity": 100, "raman_active": false, "kinetic_energy": "O 80%, Mo 19%", "motion": "stretches Mo–O"}, {"frequency_cm-1": 952, "symmetry": "A2u (∥ c)", "relative_intensity": 13, "raman_active": false, "kinetic_energy": "O 86%", "motion": "stretches Mo–O"}, {"frequency_cm-1": 962, "symmetry": "B2u", "relative_intensity": null, "raman_active": false, "kinetic_energy": "O 100%", "motion": "stretches Mo–O"}, {"frequency_cm-1": 990, "symmetry": "A1g", "relative_intensity": null, "raman_active": true, "kinetic_energy": "O 100%", "motion": "stretches Mo–O"}]}, "ground_state": {"method": "r²SCAN+U", "program": "dft", "energy_above_hull_meV_per_atom": 0, "magnetic_order": "antiferromagnetic"}, "notes_on_the_results": {"notes": ["The Born charges, as means over directions and each element's atoms, are 4.71 for Fe, 4.94 for Mo, −2.12 for O and −1.18 for Cl. A line's dipole needn't follow from the mean Born charges, since their principal values run from 3.77 to 5.52 for Mo, from −4.67 to −0.81 for O and from −2.33 to −0.61 for Cl.", "The lowest vibration at Γ, at 16 cm⁻¹, is too near zero to tell whether the crystal would distort."]}, "run_times": {"this_property": ["r²SCAN+U finite-difference Γ-point phonons with their ground state (28 atoms, 32 k-points, spin-polarised): 12 min on 16 vCPUs (Intel Xeon).", "r²SCAN+U single point with Berry-phase polarisation, 15 runs (28 atoms, 4×4×4 k-mesh, spin-polarised): 12 to 92 s each on 16 vCPUs, summing to 12 min.", "HSE06 single point (28 atoms, 2×2×2 k-mesh, spin-polarised): 63 s on 16 vCPUs (Intel Xeon).", "HSE06 DFPT permittivity and Born charges with their ground state (28 atoms, 2×2×2 k-mesh, further k-points of its own for the field's response, spin-polarised): 5.0 min on 32 vCPUs (Intel Xeon).", "Together these used 9.3 vCPU-hours."]}}